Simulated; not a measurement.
{"formula": "Ba3Rh2Sn3", "space_group": "Cmcm", "property": "electric field gradients and quadrupole couplings", "method": {"name": "r²SCAN", "program": "dft", "known_error": "In our tests on 74 crystals, 83 quadrupole couplings of various elements lay typically 10% from the measured ones, and within 25% four times in five, though small ones can be far off."}, "notes": ["The gradients are for atoms at rest. Vzz is the tensor's principal value of largest size. A coupling is the size of eQVzz/h, for the isotope's tabulated quadrupole moment Q (Stone, IAEA, INDC(NDS)-0833, 2021). A site's number counts its element's sites in the structure's order.", "Spin–orbit coupling is left out, which can move the gradients at and beside Sn. In our tests it moved some heavy elements' by next to nothing, and Bi's in Bi₂Se₃ by over half."], "caution": "Some of these results are doubtful; see the notes after them.", "structure": {"cell": {"a": 4.639, "b": 12.428, "c": 16.766}, "sites": [["Ba", "4c", 0, 0.1474, 0.25], ["Ba", "8f", 0, 0.4461, 0.1053], ["Rh", "8f", 0, 0.2645, 0.6079], ["Sn", "4c", 0, 0.8469, 0.25], ["Sn", "8f", 0, 0.1746, 0.0388]], "relaxed_in": "r²SCAN", "starting_structure": "a calculated one from the Alexandria database"}, "values": {"sites": {"Ba1": {"Vzz_1e21_V_per_m2": -2.49, "asymmetry": 0.57, "Vzz_axis": "along c (towards a neighbouring Sn)", "isotope": "137Ba", "quadrupole_coupling_size_MHz": 14.2, "highest_NQR_line_MHz": 7.47}, "Ba2": {"Vzz_1e21_V_per_m2": 8.75, "asymmetry": 0.44, "Vzz_axis": "at 84° to its shortest bond (to Rh)", "isotope": "137Ba", "quadrupole_coupling_size_MHz": 49.9, "highest_NQR_line_MHz": 25.7}, "Rh": {"Vzz_1e21_V_per_m2": 5.18, "asymmetry": 0.66}, "Sn1": {"Vzz_1e21_V_per_m2": 6.86, "asymmetry": 0.23}, "Sn2": {"Vzz_1e21_V_per_m2": 6.87, "asymmetry": 0.31}}}, "ground_state": {"method": "r²SCAN", "program": "dft", "energy_above_hull_meV_per_atom": 78, "magnetic_order": "none"}, "notes_on_the_results": {"notes": ["At Rh, Sn1 and Sn2, a coarser mesh of k-points may change the gradient by up to a quarter, or by 0.04 × 10²¹ V/m² where it is small."]}, "run_times": {"this_property": ["r²SCAN single point with electric field gradients, 2 runs (16 atoms): 18 s (192 k-points) and 34 s (450 k-points) on 16 vCPUs (Intel Xeon)."]}}